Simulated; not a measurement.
{"formula": "K2AgBr3", "space_group": "Pnma", "property": "electric field gradients and quadrupole couplings", "method": {"name": "r²SCAN+rVV10", "program": "dft", "known_error": "In our tests on 74 crystals, 83 quadrupole couplings of various elements lay typically 10% from the measured ones, and within 25% four times in five, though small ones can be far off."}, "notes": ["The gradients are for atoms at rest. Vzz is the tensor's principal value of largest size. A coupling is the size of eQVzz/h, for the isotope's tabulated quadrupole moment Q (Stone, IAEA, INDC(NDS)-0833, 2021). A site's number counts its element's sites in the structure's order.", "The remaining notes are on the crystal's structure and ground state.", "r²SCAN+rVV10 puts Cu's and Ag's filled d levels too high, so such a compound's gap is typically 1 to 2 eV too narrow, and can close."], "caution": "Some of these results are doubtful; see the notes after them.", "structure": {"cell": {"a": 9.215, "b": 4.49, "c": 17.975}, "sites": [["K", "4c", 0.0694, 0.25, 0.2132], ["K", "4c", 0.2431, 0.25, 0.9624], ["Ag", "4c", 0.1213, 0.25, 0.6351], ["Br", "4c", 0.0177, 0.25, 0.4048], ["Br", "4c", 0.198, 0.25, 0.7792], ["Br", "4c", 0.387, 0.25, 0.5731]], "relaxed_in": "r²SCAN+rVV10", "starting_structure": "a calculated one from the Alexandria database"}, "values": {"sites": {"K1": {"Vzz_1e21_V_per_m2": 0.64, "asymmetry": 0.93, "isotope": "39K", "quadrupole_coupling_size_MHz": 0.935, "highest_NQR_line_MHz": 0.531}, "K2": {"Vzz_1e21_V_per_m2": -0.72, "asymmetry": 0.06, "isotope": "39K", "quadrupole_coupling_size_MHz": 1.05, "highest_NQR_line_MHz": 0.528}, "Ag": {"Vzz_1e21_V_per_m2": -0.61, "asymmetry": 0.46}, "Br1": {"Vzz_1e21_V_per_m2": -14.2, "asymmetry": 0.94, "Vzz_axis": "at 89° to its shortest bond (to Ag)", "isotope": "79Br", "quadrupole_coupling_size_MHz": 106, "highest_NQR_line_MHz": 60.4}, "Br2": {"Vzz_1e21_V_per_m2": 13.0, "asymmetry": 0.09, "Vzz_axis": "towards a neighbouring Ag", "isotope": "79Br", "quadrupole_coupling_size_MHz": 96.7, "highest_NQR_line_MHz": 48.4}, "Br3": {"Vzz_1e21_V_per_m2": 11.8, "asymmetry": 0.04, "Vzz_axis": "towards a neighbouring Ag", "isotope": "79Br", "quadrupole_coupling_size_MHz": 88.4, "highest_NQR_line_MHz": 44.2}}}, "ground_state": {"method": "r²SCAN+rVV10", "program": "dft", "energy_above_hull_meV_per_atom": 4, "magnetic_order": "none"}, "notes_on_the_results": {"notes": ["By Löwdin's projections, Br1's p orbital along the axis of Vzz holds 1.95 electrons, and the two across it 1.85 each on average; Br2's p orbital along the axis of Vzz holds 1.84 electrons, and the two across it 1.94 each on average; Br3's p orbital along the axis of Vzz holds 1.85 electrons, and the two across it 1.93 each on average. These counts move charge from anions to cations, so they compare only between sites with like neighbours, and to about 0.03 electron. In our tests an imbalance of under 0.2 electron followed the gradient poorly.", "Where the asymmetry is near 1, Vzz's sign and axis say little."]}, "run_times": {"this_property": ["r²SCAN+rVV10 single point with electric field gradients (24 atoms, 56 k-points): 16 s on 16 vCPUs (Intel Xeon).", "r²SCAN+rVV10 single point (24 atoms, 56 k-points): 26 s on 16 vCPUs (Intel Xeon).", "Together these used 11 vCPU-minutes."]}}